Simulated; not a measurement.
{"formula": "Rh2HfSi", "space_group": "Cmcm", "property": "plasma frequency and Fermi velocity", "method": {"name": "r²SCAN", "program": "The DFT code and BoltzTraP2 26.3.1", "known_error": "In our tests on 28 metals, its plasma frequencies missed the measured ones by 13% in the median and were mostly too high, most of all in the magnets Fe and FeSn, at 1.7 and 2.6 times the measured."}, "notes": ["BoltzTraP2 interpolated the bands from 306 irreducible k-points. The sums over the Fermi surface are at 300 K, without spin–orbit coupling. The plasma frequency is Drude's, unscreened. All electrons are taken to have one mean free path λ, which isn't calculated. Correlations that make electrons heavier are left out."], "caution": "The crystal's structure or ground state is in some doubt; see the notes after the results.", "structure": {"cell": {"a": 3.474, "b": 9.95, "c": 6.997}, "sites": [["Rh", "8f", 0, 0.1379, 0.0498], ["Hf", "4c", 0, 0.4522, 0.25], ["Si", "4c", 0, 0.732, 0.25]], "relaxed_in": "r²SCAN", "starting_structure": "a calculated one from the Open Quantum Materials Database"}, "values": {"plasma_frequency_eV": 3.8, "rms_fermi_velocity_1e5_m_per_s": 4.02, "resistivity_times_mean_free_path_1e-16_ohm_m2": 15.0, "lowest_plasma_frequency_eV": 3.06, "highest_plasma_frequency_eV": 4.85, "resistivity_times_mean_free_path_along_best_axis_1e-16_ohm_m2": 9.94, "resistivity_times_mean_free_path_along_worst_axis_1e-16_ohm_m2": 21.2}, "ground_state": {"method": "r²SCAN", "program": "dft", "energy_above_hull_meV_per_atom": 20, "magnetic_order": "none"}, "notes_on_the_results": {"notes": ["The plasma frequency is 4.85 eV along a, 3.23 along c and 3.06 along b, with a root mean square of 3.80. On their own k-mesh, these sums have 0.52 states per eV and atom at the Fermi level.", "The resistivity times λ is 9.94 × 10⁻¹⁶ Ω m² along a, 18.9 along c and 21.2 along b, with a harmonic mean of 15.0.", "The remaining notes are on the crystal's structure and ground state.", "Learned potentials relaxed some other structures of this formula and put them higher, and DFT didn't calculate them, so one may still be lower."]}, "run_times": {"this_property": ["r²SCAN single point with band energies (8 atoms, 400 k-points, bands at 120 k-points): 18 s on 4 vCPUs (AMD EPYC).", "r²SCAN single point with band energies, 2 runs (8 atoms, 400 k-points): 11 s (bands at 306 k-points) and 12 s (bands at 320 k-points) on 16 vCPUs (AMD EPYC).", "BoltzTraP2, band interpolation and Boltzmann transport, 2 runs (8 atoms, 6 bands): 4 s (120 irreducible k-points) and 4 s (306 irreducible k-points) on 4 vCPUs (Intel Xeon).", "Together these used 7.9 vCPU-minutes."]}}